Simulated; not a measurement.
{"formula": "PdH", "space_group": "Fm-3m", "property": "relaxed structure and ground state", "method": {"name": "revPBE", "program": "dft", "in_general": "The crystal is relaxed with density functional theory in a plane-wave PAW code, using revPBE, a GGA functional, with spin. DFT starts from a learned potential's guess (PET-MAD or PET-OMat) where that lies near the starting structure, and from the starting structure too where the guess goes far. A few collinear magnetic orders are tried wherever a moment survives, and the relaxation keeps the starting symmetry unless such an order lowers it. All this is at 0 K, for perfectly ordered crystals, without zero-point energy, spin–orbit coupling, a Hubbard U or long-range dispersion forces."}, "values": {"volume_Å3_per_atom": 8.96, "density_g_per_cm3": 9.95, "formation_energy_eV_per_atom": 0.007, "band_gap_eV": 0.0, "magnetic_order": "none"}, "structure": {"cell": {"a": 4.155}, "sites": [["Pd", "4a", 0, 0, 0], ["H", "4b", 0.5, 0.5, 0.5]], "relaxed_in": "revPBE", "starting_structure": "a measured one from the Crystallography Open Database", "before_relaxation": {"space_group": "Fm-3m", "cell": {"a": 4.085}, "sites": [["Pd", "4a", 0, 0, 0], ["H", "4b", 0.5, 0.5, 0.5]]}}, "measured": ["Measured at an unlisted temperature: a = 4.085 Å (Schirber and Morosin, Physical Review B 12, 117, 1975; COD 1539199). The relaxed volume is 5.2% larger."], "notes_on_the_results": {"notes": ["Relaxed PdH: space group Fm-3m, 2 atoms in the primitive cell, 8.96 Å³ per atom, 9.95 g/cm³", "Neighbours: Pd has 6 H at 2.08 Å and 12 Pd at 2.94 Å [PdH₆ octahedron]. H has 6 Pd at 2.08 Å.", "Formation energy: 0.007 eV per atom, from fcc Pd (space group Fm-3m, ferromagnetic in revPBE, unlike the real metal) and H₂ molecules.", "Magnetism: no moments. No lower state came from starting with parallel spins.", "Band gap (revPBE): none, so it is a metal. The density of states at the Fermi level, averaged over about 0.1 eV, is 0.25 per eV per atom."]}, "run_times": {"this_calculation": ["revPBE single point, 4 runs (2 atoms): from 4 s to 7 s (both of those: 14×14×14 k-mesh, spin-polarised, light settings) on 4 vCPUs, summing to 23 s.", "revPBE relaxation, 2 runs (2 atoms): 5 s (23×23×23 k-mesh, 4 steps) and 11 s (17×17×17 k-mesh, 5 steps) on 4 vCPUs.", "revPBE single point with band energies (2 atoms, 13×13×13 k-mesh, bands at 332 k-points): 5 s on 4 vCPUs (Intel Xeon).", "Together these used 2.9 vCPU-minutes."]}}